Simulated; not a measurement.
{"formula": "BaSr6Ir", "space_group": "C2/c", "property": "Bader charges", "method": {"name": "r²SCAN, with Bader's analysis of the density", "program": "our DFT code", "known_error": "In our tests on over 100 crystals, our DFT code's and VASP's mean charges of an element differed by 0.01 e in the median, and by about 0.3 e at most, in perchlorates, where our DFT code's match a calculation with all the electrons."}, "notes": ["Sites are numbered by element in the order of the structure's list, and are given only where an element's atoms differ by 0.05 e or more.", "A Bader charge is not an oxidation state: in a salt it's usually smaller, and in an alloy it also counts how the atoms share the space.", "Our own script averages the atoms' charges, and gives any maximum of the density on a bond between two like atoms of a non-metal or metalloid to those atoms.", "The values leave out spin–orbit coupling.", "The remaining notes are on the crystal's structure and ground state.", "r²SCAN can give a metal moments that are too large, or that the real one lacks, and can choose the wrong order."], "caution": "Some of these results are doubtful; see the notes after them.", "structure": {"cell": {"a": 14.954, "b": 7.542, "c": 14.926, "beta": 102.37}, "sites": [["Ba", "4e", 0, 0.0942, 0.25], ["Sr", "8f", 0.0796, 0.405, 0.8985], ["Sr", "8f", 0.1514, 0.0665, 0.5375], ["Sr", "8f", 0.2145, 0.4127, 0.1677], ["Ir", "4c", 0.25, 0.25, 0]], "relaxed_in": "r²SCAN", "starting_structure": "a calculated one from the Alexandria database"}, "values": {"mean_charges_e": null}, "ground_state": {"method": "r²SCAN", "program": "our DFT code", "energy_above_hull_meV_per_atom": 11, "magnetic_order": "ferromagnetic", "kind_of_order_is_decided_in_this_method": false}, "notes_on_the_results": {"notes": ["A run for this analysis departs from the ground state's: a moment differs by 0.58 μB. So one of the two isn't converged, or they are in different states. For that reason its figures, which follow, don't count as the crystal's values.", "Bader charges, in e, as each element's mean: Ba +0.22, Sr +0.51 and Ir −3.29.", "Where an element's atoms differ, their charges by site are: Sr1 +0.44, Sr2 +0.55 and Sr3 +0.55.", "The atoms' regions have mean volumes, in Å³, of: Ba 61.6, Sr 46.9 and Ir 68.3."]}, "run_times": {"this_property": ["Our DFT code, r²SCAN single point with Bader charges, 2 runs (16 atoms, 120 k-points, spin-polarised): 6.2 to 7.0 min each on 16 vCPUs (AMD EPYC)."]}}